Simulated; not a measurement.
{"formula": "CrBr3", "space_group": "R-3", "property": "the electronic and static permittivities, Born charges and optical vibrations at Γ", "method": {"name": "the dielectric response, starting from the crystal as relaxed in BLYP", "program": "our DFT code", "run_in": "BLYP", "as_run": ["Our DFT code calculated the response to a field and the vibrations at Γ by perturbation theory in BLYP, for the relaxed crystal, in its magnetic order."], "by_quantity": ["birefringence: BLYP, of the electrons alone, at long wavelengths; in size", "refractive index: BLYP, of the electrons alone, at long wavelengths"], "in_general": "Perturbation theory gives the electronic permittivity and, except in most magnets, the Born charges. Where it can't take the ground state's functional, another stands in. Harmonic vibrations give the ions' part. Against measurements, r²SCAN's electronic permittivity was typically 5% off (HSE06's 2%), at worst 31% high or 66% low, and the top frequency 3%. Across 120 crystals, r²SCAN's static permittivity was typically 4% off below 20, and 21% above. Our DFT code gives the electrons' response and force constants. A repeat uses VASP. Our own scripts take slopes where runs give only forces or Berry phases, impose symmetry and sum rules, find the modes, and apply Gonze and Lee's formulas.", "caveats": ["In our tests r²SCAN's ε∞ was 7% above measurement in GaAs, but 29% in Cu₂O, whose band edge has d states.", "It is sometimes given in P3, a subgroup of this structure's R-3."]}, "notes": ["Our DFT code calculated the response to a field and the vibrations at Γ by perturbation theory in BLYP, for the relaxed crystal, in its magnetic order."], "caution": "Some of these results are doubtful; see the notes after them.", "structure": {"cell": {"a": 6.604, "c": 33.971}, "sites": [["Cr", "6c", 0, 0, 0.1667], ["Br", "18f", -0.0297, 0.3036, 0.1238]], "relaxed_in": "BLYP", "starting_structure": "a measured one from the Crystallography Open Database"}, "values": {"electronic_permittivity": 2.9, "static_permittivity": 3.7, "refractive_index": 1.703, "birefringence": 0.577, "lowest_optical_vibration_at_Γ_in_cm⁻¹": 61, "highest_vibration_at_Γ_without_the_longitudinal_shift_in_cm⁻¹": 276, "highest_vibration_at_Γ_with_the_longitudinal_shift_in_cm⁻¹": 278}, "notes_on_the_results": {"notes": ["Electronic permittivity ε∞, with the ions held: 3.51 in the plane of a and b and 1.68 along c, with a mean of 2.90. Well below the gap and above the vibrations, the mean gives a refractive index of 1.703, and the birefringence is 0.577, with the lower index for a field along c. In BLYP, whose gaps are usually too narrow, the least direct gap is only 1.49 eV, so the index and the figures that follow from it may be too large. In our tests r²SCAN's ε∞ was 7% above measurement in GaAs, but 29% in Cu₂O, whose band edge has d states.", "Born charges in e, as means over directions: Cr +2.22 (principal values +0.60, +3.03 and +3.03), Br −0.74 (principal values −1.64, −0.56 and −0.01).", "Static permittivity, with the ions free and the cell held: 4.76 in the plane of a and b and 1.71 along c, with a mean of 3.74. Of the 0.84 that the ions add to the mean, 0.74 comes from the vibration at 214 cm⁻¹ (kinetic energy 79% Cr and 21% Br) and 0.09 from that at 134 cm⁻¹ (100% Br). The polar vibrations' mean frequency, weighted by what each adds and taken over inverse squares, is 199 cm⁻¹.", "Optical vibrations at Γ, without the longitudinal shift, in cm⁻¹: 61 (×2), 68*, 86, 95* (×2), 111, 124 (×2), 134* (×2), 137 (×2), 161, 163, 196, 214* (×2), 241 (×2), 276*. Those marked * are infrared-active. The lowest one's kinetic energy is 100% Br, and the highest one's 80% Cr and 20% Br. With the field that a long polar wave brings, the highest frequency in any direction is 278 cm⁻¹."], "on_the_method": {"caveats": ["In BLYP, whose gaps are usually too narrow, the least direct gap is only 1.49 eV, so the index and the figures that follow from it may be too large.", "Its layers, chains or molecules are all but unbound in this functional, so its volume probably depends on where the relaxation stopped."]}}, "run_times": {"this_calculation": ["Our DFT code, BLYP DFPT Γ-point phonons, permittivity and Born charges with their ground state (8 atoms, 64 k-points, 128-point k-mesh for the field's response in a reduced basis, 600-point k-mesh for the sum of the electric susceptibility, spin-polarised): 2.7 min on 16 vCPUs (AMD EPYC)."]}}